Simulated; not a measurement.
{"formula": "CoNiPd", "space_group": "I4mm", "property": "Bader charges", "method": {"name": "r²SCAN, with Bader's analysis of the density", "program": "our DFT code", "known_error": "In our tests on over 100 crystals, our DFT code's and VASP's mean charges of an element differed by 0.01 e in the median, and by about 0.3 e at most, in perchlorates, where our DFT code's match a calculation with all the electrons."}, "notes": ["A Bader charge is not an oxidation state: in a salt it's usually smaller, and in an alloy it also counts how the atoms share the space.", "Our own script averages the atoms' charges, and gives any maximum of the density on a bond between two like atoms of a non-metal or metalloid to those atoms.", "Electrons between the atoms, as in an electride, count as an atom's unless the density has a maximum there.", "The remaining notes are on the crystal's structure and ground state.", "r²SCAN puts the magnetic metals Cr, Fe and Co too low in energy beside many of their compounds, so one that has been made can seem unstable, most of all where that element is among its competing phases.", "r²SCAN can give a metal moments that are too large, or that the real one lacks, and can choose the wrong order."], "structure": {"cell": {"a": 2.607, "c": 10.763}, "sites": [["Co", "2a", 0, 0, 0], ["Ni", "2a", 0, 0, 0.3507], ["Pd", "2a", 0, 0, 0.6746]], "relaxed_in": "r²SCAN", "starting_structure": "a calculated one from the Alexandria database"}, "values": {"mean_charges_e": {"Co": 0.3, "Ni": 0.01, "Pd": -0.3}, "mean_basin_volumes_Å3": {"Co": 10.7, "Ni": 11.2, "Pd": 14.7}}, "ground_state": {"method": "r²SCAN", "program": "our DFT code", "energy_above_hull_meV_per_atom": 65, "magnetic_order": "ferromagnetic"}, "run_times": {"this_property": ["Our DFT code, r²SCAN single point with Bader charges (3 atoms, 6,561 k-points, spin-polarised): 3.0 min on 4 vCPUs (Intel Xeon)."]}}